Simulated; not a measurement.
{"formula": "Sc2RuAg", "space_group": "P4/mmm", "property": "optical response and colour of a metal", "method": {"name": "r²SCAN", "program": "dft", "known_error": "In our tests on 21 metals, its reflectance near 633 nm missed the measured one by 4 percentage points in the median, but by 19 to 28 in copper, TiN and AuAl₂, and in an earlier test by 38 in VN."}, "notes": ["The spectrum is that of independent particles, without local fields or spin–orbit coupling. The free electrons' damping isn't calculated, but taken as 0.1 eV. The transitions between bands are smeared by 0.1 eV, and their lifetimes, which would smooth peaks and dips, are left out.", "A reflectance is a flat surface's at normal incidence, and the colour is that of its mirror reflection in daylight. They and ε are means over polarisations. The film is free-standing and has that mean ε, and the sunlight is AM1.5G. The sphere is far smaller than the wavelength, and a value for a range is a mean over photon energy. The dip is the lowest clear local minimum from 390 to 750 nm, and its place is only rough.", "r²SCAN puts the filled d bands of Ag too high, so any transitions from them begin too low, in a true metal by some tenths of an eV.", "The lowest plasmon is taken as the first energy at which ε₁ rises through zero with an ε₂ under 2, or under 5 if that zero is sharp. The strongest peak of energy loss can lie far higher. Over 8 eV ε₁ often grazes zero, so the plasmon can be many eV wide, and another zero could have counted. Its energy hasn't been tested against measurement."], "structure": {"cell": {"a": 3.241, "c": 6.916}, "sites": [["Sc", "2g", 0, 0, 0.2217], ["Ru", "1c", 0.5, 0.5, 0], ["Ag", "1d", 0.5, 0.5, 0.5]], "relaxed_in": "r²SCAN", "starting_structure": "a calculated one from the Open Quantum Materials Database"}, "values": {"unscreened_plasma_energy_of_free_electrons_eV": 5.05, "least_unscreened_plasma_energy_over_polarisations_eV": 4.19, "polarisation_of_plasmon_and_onset": "along c", "lowest_plasmon_eV": 11.61, "interband_onset_eV": null, "reflectance_percent": {"450 nm": 42, "550 nm": 43, "633 nm": 53, "650 nm": 54}, "permittivity_at_633_nm": {"ε1": -1.3, "ε2": 14}, "dip_in_reflectance": {"wavelength_nm": 500, "reflectance_percent": 40}, "interband_ε2": {"0.5 eV": 53, "0.75 eV": 26, "1 eV": 22, "1.25 eV": 20, "1.5 eV": 18, "2 eV": 13, "3 eV": 13, "5 eV": 7.8}, "plasmonic_quality_−ε1/ε2_at_633_nm": 0.09, "colour_CIELAB": {"L*": 73, "a*": 7, "b*": 4, "C*": 8}, "sunlight_absorbed_by_an_opaque_piece_percent": 43, "daylight_through_a_10_nm_film_percent": 35, "width_of_hyperbolic_range_eV": 0.0, "absorption_of_a_small_sphere_in_water_um2_per_um3": {"400 to 700 nm": 19, "700 to 1350 nm": 5.7}, "mean_interband_ε2_from_800_to_2500_nm": 25}, "ground_state": {"method": "r²SCAN", "program": "dft", "energy_above_hull_meV_per_atom": 0, "magnetic_order": "none"}, "notes_on_the_results": {"notes": ["The free electrons' plasma energy is 5.05 eV (4.2 across c and 6.4 along c). The plasmon is given for light polarised along c, where the crystal conducts best. That polarisation's ε₁ first rises through zero at 2.36 eV, but with an ε₂ of 5.7 that is too damped to count as a plasmon. The lowest zero that is sharp, or has little loss, is the plasmon at 11.61 eV.", "Up to 8 eV, the mean ε₂ of the transitions between bands has a local peak of 18 at 4.1 eV. For light polarised along c, the ε₂ of the transitions between bands is already over 1 at 0.3 eV, the lowest energy that is looked at, so no onset is given. A clear window, in which it stays under 1 just above the plasmon, is looked for only where the plasmon lies under 5 eV.", "At 633 nm, by axis, ε is 0.54 + 18i across c and −4.9 + 6.8i along c. Depending on the polarisation, it reflects 51% across c and 56% along c, a contrast of 5 points.", "Between 0.5 and 5 eV, a small sphere of it in water absorbs with its most prominent peak at 2.23 eV, where its cross-section for each volume is 22 μm² per μm³ and ε is −1.7 + 6.0i for the polarisation that absorbs most. By 5 eV that cross-section has risen further, to 69. The sphere's plasmon needs ε₁ near −3.5 and a small ε₂.", "From 1.70 eV to 2.35 eV, ε₁ is negative for one polarisation and positive for another, and that is the widest of several such stretches. But to count as hyperbolic it has to be larger in size than ε₂ in both, and no such range is 0.05 eV wide. Within that stretch it comes nearest at 2.28 eV, where ε is 2.7 + 14i across c and −1.1 + 5.8i along c."]}, "run_times": {"this_property": ["r²SCAN single point with independent-particle optics (4 atoms, 784 k-points, 37 empty bands, k·p interpolation between the k-points): 8.6 min on 4 vCPUs (AMD EPYC)."]}}